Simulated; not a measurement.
{"formula": "Li3RhO4", "space_group": "C2/m", "property": "effective masses", "method": {"name": "r²SCAN without spin–orbit coupling or phonons, as the bare bands' conductivity masses, averaged over each edge's carriers at 300 K", "program": "The DFT code and BoltzTraP2 26.3.1"}, "notes": ["A carrier's mass is the harmonic mean over directions.", "The distance to the next band is the least at one k-point, among the states within 0.1 eV of the edge.", "The moments are held in their order, which a real crystal may have lost at 300 K. Another order, even of nearly the same energy, can halve or double a heavy mass.", "Values are capped at 50 mₑ. A heavier mass is only rough, and the interpolation's noise can make it far too light.", "The remaining notes are on the crystal's structure and ground state.", "r²SCAN can choose the wrong magnetic order, or give one to a crystal that really has none."], "caution": "Some of these results are doubtful; see the notes after them.", "values": {"electron_mass_mₑ": 12, "electron_masses_by_direction_mₑ": {"along b": 6.1, "at 6° from a": 15, "at 6° from the normal to the ab plane": "over 50"}, "electron_density_of_states_mass_mₑ": 13, "effective_density_of_conduction_states_at_300_K_per_cm3": 1.2e+21, "distance_to_the_next_conduction_band_of_its_spin_eV": 0.02, "hole_mass_mₑ": 2.4, "hole_masses_by_direction_mₑ": {"along b": 0.97, "along a": 5.5, "normal to the ab plane": 43}, "hole_density_of_states_mass_mₑ": 8.6, "effective_density_of_valence_states_at_300_K_per_cm3": 6.3e+20, "distance_to_the_next_valence_band_of_its_spin_eV": 0.12}, "structure": {"cell": {"a": 9.658, "b": 2.994, "c": 4.97, "beta": 102.58}, "sites": [["Li", "2a", 0, 0, 0], ["Li", "4i", 0.2521, 0, 0.7645], ["Rh", "2d", 0, 0.5, 0.5], ["O", "4i", 0.1145, 0, 0.3883], ["O", "4i", 0.3807, 0, 0.1458]], "relaxed_in": "r²SCAN", "starting_structure": "a calculated one from the Open Quantum Materials Database"}, "ground_state": {"method": "r²SCAN", "program": "dft", "energy_above_hull_meV_per_atom": 0, "magnetic_order": "antiferromagnetic"}, "notes_on_the_results": {"notes": ["Electrons: 6.09 mₑ along b, 15.3 at 6° from a and 68 at 6° from the normal to the ab plane, with a harmonic mean of 12.3. Their density-of-states mass, with all bands and valleys, is 13.0 mₑ. At the edge's own wavevector, the next band of its spin lies 0.18 eV higher. Among the states within 0.1 eV of the edge, that vertical distance falls to about 0.02 eV.", "The gap of these bands, 0.79 eV, is well under HSE06's, 1.97, so their edges may be other states than the real ones, or have other shapes.", "The magnetic cell is twice as large as the crystal's primitive cell. That folds the bands, so the next band can be the same one, brought from another wavevector.", "The remaining notes are on the crystal's structure and ground state.", "Without a U, the gap in r²SCAN of a compound with moments on an open d shell can be several times too narrow.", "The ground state leaves out spin–orbit coupling, which is strong on Rh, and can change or remove the moments, and with them the order and any gap."], "on_the_method": {"known_error": "We have no test on magnets or on bands as narrow as its electrons', whose masses depend strongly on the functional, and whose real carriers often hop as small polarons."}}, "run_times": {"this_property": ["r²SCAN single point with band energies, 6 runs (16 atoms, 324 k-points, spin-polarised): from 8 s (bands at 113 k-points) to 40 s (bands at 285 k-points) on 16 vCPUs, summing to 2.4 min.", "BoltzTraP2, band interpolation and Boltzmann transport (16 atoms, 12 bands, 486 irreducible k-points): 20 s on 4 vCPUs (Intel Xeon).", "Together these used 40 vCPU-minutes."]}}